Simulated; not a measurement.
{"title": "The binding of Mo–N pairs in Ru", "host": {"structure": "hexagonal close-packed", "space_group": "P6_3/mmc (194)", "sites_in_the_supercell": 96, "its_shortest_side_Å": 10.8}, "method": "Plane-wave PAW DFT in VASP 6.6.1, at 0 K and with no zero-point energy, in one periodic supercell of the ideal crystal. The learned potential PET-MAD proposed starts, and r²SCAN relaxed them. PBEsol and RPBE are single points on those structures, scaled to each one's own volume, and might themselves prefer others. All three share r²SCAN's corrections for a denser k-mesh and for elastic images. Relaxations were at a fixed lattice, at 420 eV on a 3×3×2 shifted mesh. The pairs' began shaken, and any symmetry that they nearly ended with was then made exact. The guests' values are from final single points at 500 eV, on a 4×4×4 shifted mesh, with Gaussian smearing of 0.2 eV extrapolated to none. The denser mesh is 6×6×6 shifted, with r²SCAN's density held, so VASP warns of its stress and forces, which aren't used. The ratios of the host's axes are r²SCAN's in our DFT code, another code. The potential relaxed 35 placings of the pair, and r²SCAN 3 of those: the nearest few, and the potential's lowest. So a lower form, or a bound one further apart, can have been missed. Sites are compared without the correction for images, with a replaced atom going to the bulk. Alone, Mo was first relaxed without spin, and then given a starting moment in the final point. No lone moment over 0.15 μB lasted, and the pairs ran without spin. A run with spin began with a few cycles of PBEsol+U, which aren't meant to converge, so that its moments started full. No value has a U.", "definitions": "A binding energy is the total energy of the two lone guests' cells, less that of the pair's cell and the perfect one, so it's positive where they attract. It's corrected for each cell's elastic energy with its periodic images, by point dipoles in an anisotropic continuum, from r²SCAN's stresses and stiffness in all three methods. Each guest is on the site that r²SCAN found lowest for it alone, of those listed as tried, and may shift in a pair. Only the lowest place of each sort is given, and another, such as a second kind of void, can lie within 0.03 eV. The host lacks only the atoms that the guests replace. No further vacancy, antisite or third guest takes part, and nothing precipitates, though any of those may lie far lower. Spins are collinear, with no spin–orbit coupling. A relaxation volume is that by which the free crystal would swell, and a moment is that in the atom's own sphere. A guest's neighbours are the host's atoms up to 0.35 Å beyond its nearest. A lone guest's offset of under 0.1 Å from its site may only be left from a shaken start.", "lab_check": "Pairs of a substitutional and an interstitial guest missed our mark against measurements. For O with Ti, V and Ta in Nb, r²SCAN binds too weakly by 0.19, 0.14 and 0.24 eV (27, 25 and 80%), so its mean error is 37% of their mean binding, where the mark was 30%. The signs and the order are right. Those measurements (Lauf and Altstetter, Acta Metall. 27, 1979) rest on a model of trapping in alloys of a few per cent. No other host, and no interstitial but O, was checked.", "known_errors": "The cell's size is probably the largest error. Going from 108 to 256 atoms moved r²SCAN's binding energy of the closest pair by 0.004 eV (2%) for Al–Al in Cu and 0.005 (10%) for Cu–Cu in Al, but by 0.08 (48%) for Ti–O in Al, whose greatest fell by 0.06 (60%). So one of under about 0.1 eV may be the cell's, even where the methods agree. Relaxing at the coarser settings can leave 0.02 eV, which is 20% of a weak binding of 0.1 eV. In five cases, denser meshes moved r²SCAN's by up to 0.024 eV (at most 14% of a case's largest), and the other two methods', with the shared correction, by up to 0.04 (at most 42%). In two, a higher cutoff with harder datasets moved them by up to 0.008 eV (5%). Those tests moved a lone guest's relaxation volume by up to 1.3 Å³ (20%). A harder search with the same potential, from another seed, found no lower pair in 6 of 6 cases. All these tests were in Al or Cu, but for one of the self-consistent mesh in Mo. Halving the smearing moves a binding energy by 0.005 eV on average (5% of a weak one), and by up to 0.025. No second code has repeated these values.", "host's_volume_per_atom_Å³": {"r²SCAN": 13.56, "PBEsol": 13.33, "RPBE": 13.97}, "lone_guests_in_r²SCAN": {"Mo": {"site": "in place of Ru", "neighbours_Å": "6 Ru at 2.65, 6 Ru at 2.72", "off_its_site_Å": 0.0, "Bader_charge": 0.83, "moment_μB": 0.0, "relaxation_volume_Å³": 2.0, "principal_elastic_dipoles_eV": [3.9, 3.9, 4.8]}, "N": {"site": "between the sites", "other_sites_tried_eV_above_it": {"off-centre in a vacancy of Ru": 1.57}, "neighbours_Å": "6 Ru at 2.01", "Bader_charge": -1.09, "relaxation_volume_Å³": 8.1, "principal_elastic_dipoles_eV": [17.0, 17.0, 17.0]}}, "pairs": [{"distance_Å": 2.02, "binding_energy_eV": {"r²SCAN": 0.423, "PBEsol": 0.416, "RPBE": 0.391}, "of_which_the_corrections_eV": {"for_images": 0.012, "to_the_densest_mesh": -0.032}, "r²SCAN": {"shared_neighbours": 4, "change_in_relaxation_volume_Å³": -0.3, "host's_largest_move_Å": 0.14, "Mo": {"neighbours_Å": "1 Ru at 2.59, 2 Ru at 2.63, 1 Ru at 2.66, 2 Ru at 2.67, 2 Ru at 2.75, 2 Ru at 2.79, 2 Ru at 2.91", "off_its_site_Å": 0.12, "Bader_charge": 0.97}, "N": {"neighbours_Å": "1 Ru at 1.99, 2 Ru at 2.01, 2 Ru at 2.03", "Bader_charge": -1.16}}}, {"distance_Å": 3.63, "binding_energy_eV": {"r²SCAN": 0.033, "PBEsol": 0.034, "RPBE": 0.027}, "of_which_the_corrections_eV": {"for_images": 0.014, "to_the_densest_mesh": -0.021}, "r²SCAN": {"shared_neighbours": 2, "change_in_relaxation_volume_Å³": -0.1, "host's_largest_move_Å": 0.14, "Mo": {"neighbours_Å": "1 Ru at 2.63, 2 Ru at 2.65, 3 Ru at 2.67, 2 Ru at 2.71, 2 Ru at 2.73, 2 Ru at 2.74", "off_its_site_Å": 0.02, "Bader_charge": 0.82}, "N": {"neighbours_Å": "2 Ru at 1.99, 1 Ru at 2.00, 3 Ru at 2.02", "Bader_charge": -1.09}}}, {"distance_Å": 4.28, "binding_energy_eV": {"r²SCAN": 0.006, "PBEsol": 0.005, "RPBE": 0.002}, "of_which_the_corrections_eV": {"for_images": 0.014, "to_the_densest_mesh": -0.025}, "r²SCAN": {"shared_neighbours": 1, "change_in_relaxation_volume_Å³": -0.1, "host's_largest_move_Å": 0.13, "Mo": {"neighbours_Å": "1 Ru at 2.61, 5 Ru at 2.66, 1 Ru at 2.67, 1 Ru at 2.70, 2 Ru at 2.72, 1 Ru at 2.73, 1 Ru at 2.74", "off_its_site_Å": 0.01, "Bader_charge": 0.83}, "N": {"neighbours_Å": "2 Ru at 1.99, 1 Ru at 2.00, 1 Ru at 2.02, 2 Ru at 2.03", "Bader_charge": -1.09}}}], "greatest_binding_energy_of_these_eV": {"r²SCAN": 0.423, "PBEsol": 0.416, "RPBE": 0.391}, "the_methods'_agreement": {"the_closest_form": "attracts in r²SCAN, PBEsol and RPBE", "each_method's_lowest_form": "attracts in r²SCAN, PBEsol and RPBE", "methods_that_prefer_another_form_than_r²SCAN's_by_over_0.02_eV": "none"}, "pairing_constant": {"about": "The number of pairs over the product of the lone guests' numbers, all three counted per host atom, in a dilute solution at equilibrium. It's summed over the listed forms that bind, each by its number of orientations, and has no vibrational or magnetic entropy, so it's good only to an order of magnitude at best. It's less sure where a lone guest rattles on its site, as F does in Cu, whose 24 orientations could as well count as one. The guests may not move fast enough to reach it.", "log10_at_100_°C": {"r²SCAN": 6.5, "PBEsol": 6.4, "RPBE": 6.1}, "log10_at_400_°C": {"r²SCAN": 3.9, "PBEsol": 3.9, "RPBE": 3.7}}, "atoms_near_r²SCAN's_lowest_pair_Å": "Mo 0.00 0.00 0.00; N 0.00 -1.67 -1.13; Ru 0.00 -3.35 -2.21; Ru 1.47 -0.84 -2.22; Ru -1.47 -0.84 -2.22; Ru 1.46 -2.51 -0.01; Ru -1.46 -2.51 -0.01; Ru 0.00 1.48 2.12; Ru -1.36 2.24 -0.04; Ru 1.36 2.24 -0.04; Ru 0.00 1.49 -2.20; Ru 1.37 -0.89 2.11; Ru -1.37 -0.89 2.11; Ru 2.75 -0.09 -0.02; Ru -2.75 -0.09 -0.02; Ru 2.75 -3.25 -2.20; Ru -2.75 -3.25 -2.20; Ru 0.00 -4.84 -0.01", "doubts": ["Some of these results are doubtful; see the notes after them."], "notes_on_the_results": {"doubts": ["At 3.63 and 4.28 Å, the correction to the densest mesh is over half the size of r²SCAN's binding energy, and a denser one could change it again. The methods share that correction, so their agreement doesn't test it."]}, "run_times": ["a reference's energy against its size, by r²SCAN in VASP (2 atoms): 155 s on 32 vCPUs (AMD EPYC).", "a reference's energy against its size, by PBEsol in VASP (2 atoms): 89 s on 32 vCPUs (AMD EPYC).", "a reference's energy against its size, by RPBE in VASP (2 atoms): 108 s on 32 vCPUs (AMD EPYC).", "a relaxation by r²SCAN at the quick settings, in VASP, 10 runs (96 to 97 atoms): 1,445 to 8,487 s each on 32 vCPUs (AMD EPYC, Intel Xeon).", "the strained host, for its stiffness, by r²SCAN in VASP, 6 runs (2 atoms): 556 to 1,048 s each on 32 vCPUs (AMD EPYC).", "tests of the perfect cell for a distortion and a moment, by r²SCAN in VASP (96 atoms): 9,716 s on 32 vCPUs (AMD EPYC).", "a single point by r²SCAN at the final settings, and on a denser mesh with its density held, in VASP, 8 runs (96 to 97 atoms): 3,997 to 36,269 s each on 32 vCPUs (AMD EPYC, Intel Xeon).", "a search with the learned potential PET-MAD, 6 runs: 22 to 129 s each on 8 vCPUs (AMD EPYC, Intel Xeon).", "a single point by PBEsol at the final settings, in VASP, 6 runs (96 to 97 atoms): 826 to 5,696 s each on 32 vCPUs (AMD EPYC, Intel Xeon).", "a single point by RPBE at the final settings, in VASP, 6 runs (96 to 97 atoms): 623 to 8,155 s each on 32 vCPUs (AMD EPYC, Intel Xeon)."]}